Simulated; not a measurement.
{"formula": "PdSe2", "space_group": "Pbca", "property": "dilute substitutional solute", "of": {"solute": "Rh"}, "method": {"name": "r²SCAN+rVV10 supercell, relaxed in a fixed cell and corrected for its strain", "program": "dft", "known_error": "In pure non-magnetic metals, plain r²SCAN missed 22 measured heats of solution by 0.13 eV on average and up to 0.5, 32 changes of volume by 0.6 Å³ and up to 3.8, with transition metals' the worst, and 18 bindings with a vacancy by 0.07 eV and up to 0.2, and all three heats at saturation were 0.3 to 0.7 eV too high; no compound was checked."}, "notes": ["One atom of Rh took the place of one of Pd or Se in a supercell of 48 atoms that repeats every 11.3 Å, and the atoms were relaxed in the fixed cell. Each of two unlike sites was calculated.", "No site between the atoms was calculated. Each relaxation kept its starting symmetry, so a lower form with less would have been missed. Zero-point motion and the entropy of vibrations are left out.", "The remaining notes are on the crystal's structure and ground state.", "A real form can lie above another if it is made at high pressure or temperature. DFT can also misrank two forms, as r²SCAN puts rutile above anatase, and hcp Co above bcc."], "caution": "Some of these results are doubtful; see the notes after them.", "values": {"replaces": "Pd", "heat_of_solution_from_its_element_eV": -0.89, "chemical_potential_of_the_replaced_atom_for_that_heat_from_its_element_eV": -0.94, "heat_of_solution_at_saturation_eV": 0.73, "change_of_volume_Å3_per_solute_atom": -5.0}, "structure": {"cell": {"a": 5.772, "b": 5.899, "c": 7.706}, "sites": [["Pd", "4a", 0, 0, 0], ["Se", "8c", 0.1116, 0.1186, 0.4063]], "relaxed_in": "r²SCAN+rVV10", "starting_structure": "a measured one from the Crystallography Open Database"}, "ground_state": {"method": "r²SCAN+rVV10", "program": "dft", "energy_above_hull_meV_per_atom": 9, "magnetic_order": "none"}, "notes_on_the_results": {"notes": ["Its heat of solution on Pd is −0.89 eV, counted from fcc Rh (space group Fm-3m), so dissolving it gives off heat. That is for the growth of the host that favours the solute most, with a chemical potential, counted from the element at 0 K, of −0.94 eV for Pd, in equilibrium with elemental Se. It would be 2.08 eV on Se, in the growth that favours each. At saturation the heat on Pd is 0.73 eV, with chemical potentials, counted from the elements at 0 K, of −1.24 eV for Rh and −0.57 eV for Pd, in equilibrium with solid PdSe from the Materials Project and solid Rh₃Se₈ from the Materials Project. The higher that is, the less dissolves.", "Relaxing moves the nearest atoms: 4 Se by 0.02 Å inwards on average. By the cell's stress and the host's bulk modulus, each atom of Rh would shrink the crystal by 5.0 Å³, or 23% of a mean atom's volume. The Rh has next to no moment.", "Only the neutral solute was calculated. The host's bands only touch or overlap slightly, so the real crystal may have a gap, and a charged solute may then cost less.", "The remaining notes are on the crystal's structure and ground state.", "The crystal lies 9 meV per atom above another structure of this formula, one built by analogy with a form of PtSe₂, in space group P-3m1.", "The ground state's bands, in r²SCAN+rVV10, touch or overlap only slightly, and that functional can close a real gap."]}, "run_times": {"this_property": ["Choice of a supercell: 2 s on 16 vCPUs (Intel Xeon).", "r²SCAN+rVV10 single point, 7 runs: from 14 s (12 atoms, 500 k-points) to 3.8 min (48 atoms, 5×5×5 k-mesh) on 16 vCPUs (AMD EPYC), summing to 9.2 min.", "r²SCAN+rVV10 relaxation in a fixed cell, 4 runs (48 atoms, 16 k-points): from 56 s (5 steps) to 3.6 min (6 steps) on 16 vCPUs, summing to 6.7 min.", "Together these used 4.3 vCPU-hours.", "Its runs, timed or not, include those on the perfect crystal, but not any shared ones behind its elements' energies and its competing phases."]}}